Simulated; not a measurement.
{"formula": "Sr6Ag3Fe5O10Se4", "space_group": "C222", "property": "plasma frequency and Fermi velocity", "method": {"name": "r²SCAN", "program": "The DFT code and BoltzTraP2 26.3.1", "known_error": "In our tests on 28 metals, its plasma frequencies missed the measured ones by 13% in the median and were mostly too high, most of all in the magnets Fe and FeSn, at 1.7 and 2.6 times the measured."}, "notes": ["BoltzTraP2 interpolated the bands from 389 irreducible k-points. The sums over the Fermi surface are at 300 K, without spin–orbit coupling. The plasma frequency is Drude's, unscreened. All electrons are taken to have one mean free path λ, which isn't calculated. Correlations that make electrons heavier are left out.", "These are the figures of the magnetic order that is given, and can change much with that order.", "The remaining notes are on the crystal's structure and ground state.", "Without a U, r²SCAN can turn an insulating oxide or halide with moments into a metal.", "r²SCAN can give a metal moments that are too large, or that the real one lacks, and can choose the wrong order."], "caution": "Some of these results are doubtful; see the notes after them.", "structure": {"cell": {"a": 5.621, "b": 28.379, "c": 5.621}, "sites": [["Ag", "2a", 0, 0, 0], ["Ag", "2b", 0, 0.5, 0], ["Ag", "2c", 0.5, 0, 0.5], ["Sr", "4k", 0.25, 0.25, 0.7505], ["Sr", "8l", 0.2477, 0.3797, 0.7522], ["Fe", "2d", 0, 0, 0.5], ["Fe", "8l", 0.2492, 0.1843, 0.2507], ["O", "4g", 0, 0.1754, 0], ["O", "4g", 0, 0.3249, 0], ["O", "4h", 0, 0.1756, 0.5], ["O", "4h", 0, 0.3244, 0.5], ["O", "4k", 0.25, 0.25, 0.2484], ["Se", "8l", 0.2391, 0.0657, 0.261]], "relaxed_in": "r²SCAN", "starting_structure": "a calculated one from the Materials Project"}, "values": {"plasma_frequency_eV": 0.32, "rms_fermi_velocity_1e5_m_per_s": 0.52, "resistivity_times_mean_free_path_1e-16_ohm_m2": 323, "lowest_plasma_frequency_eV": 0.15, "highest_plasma_frequency_eV": 0.39, "resistivity_times_mean_free_path_along_best_axis_1e-16_ohm_m2": 231, "resistivity_times_mean_free_path_along_worst_axis_1e-16_ohm_m2": null, "spin_polarisation_of_current_percent": -83}, "ground_state": {"method": "r²SCAN", "program": "dft", "energy_above_hull_meV_per_atom": 72, "magnetic_order": "ferrimagnetic", "kind_of_order_is_decided_in_this_method": false}, "notes_on_the_results": {"notes": ["The plasma frequency is 0.39 eV along a, 0.37 along c and 0.15 along b, with a root mean square of 0.32.", "The resistivity times λ is 231 × 10⁻¹⁶ Ω m² along a, 244 along c and 1200 along b, with a harmonic mean of 323. A product of over 999 isn't given as a value, since it is only rough, and the k-mesh's noise can make it far too low.", "The mean plasma frequency is 0.09 eV for the majority spin and 0.31 eV for the minority spin, which add in squares. In these sums the two spins have 0.08 and 0.15 states per eV and atom, with root-mean-square velocities of 0.25 and 0.61 × 10⁵ m/s. With one relaxation time, the current's spin polarisation is 83%, in favour of the minority spin.", "A plasma frequency under 0.2 eV may be mostly the k-mesh's noise.", "The remaining notes are on the crystal's structure and ground state.", "The magnetic order is undecided, since most of the net moment is that of Fe spins, alone or in chains or layers, on which the other spins' couplings largely cancel, and no order was obtained that differs only in that these alternate."]}, "run_times": {"this_property": ["r²SCAN single point with band energies, 6 runs (28 atoms, 196 k-points, spin-polarised): from 2.0 min (bands at 57 k-points) to 10 min (bands at 320 k-points) on 16 vCPUs (AMD EPYC), summing to 33 min.", "BoltzTraP2, band interpolation and Boltzmann transport, 3 runs (28 atoms, 16 bands): from 4 s (57 irreducible k-points) to 5 s (389 irreducible k-points) on 4 vCPUs (AMD EPYC), summing to 14 s.", "Together these used 8.7 vCPU-hours."]}}